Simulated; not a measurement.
{"formula": "Cu4Te3S", "space_group": "Pmn2_1", "property": "plasma frequency and Fermi velocity", "method": {"name": "r²SCAN", "program": "The DFT code and BoltzTraP2 26.3.1", "known_error": "In our tests on 28 metals, its plasma frequencies missed the measured ones by 13% in the median and were mostly too high, most of all in the magnets Fe and FeSn, at 1.7 and 2.6 times the measured."}, "notes": ["BoltzTraP2 interpolated the bands from 1790 irreducible k-points. The sums over the Fermi surface are at 300 K, without spin–orbit coupling. The plasma frequency is Drude's, unscreened. All electrons are taken to have one mean free path λ, which isn't calculated. Correlations that make electrons heavier are left out."], "structure": {"cell": {"a": 7.835, "b": 6.733, "c": 6.873}, "sites": [["Cu", "2a", 0, 0.1273, 0], ["Cu", "2a", 0, 0.8304, 0.4567], ["Cu", "4b", 0.2277, 0.6839, 0.9994], ["Te", "2a", 0, 0.1628, 0.6325], ["Te", "4b", 0.2498, 0.6686, 0.6325], ["S", "2a", 0, 0.8262, 0.1336]], "relaxed_in": "r²SCAN", "starting_structure": "a calculated one from the Alexandria database"}, "values": {"plasma_frequency_eV": 3.53, "rms_fermi_velocity_1e5_m_per_s": 3.84, "resistivity_times_mean_free_path_1e-16_ohm_m2": 16.7, "lowest_plasma_frequency_eV": 3.38, "highest_plasma_frequency_eV": 3.77, "resistivity_times_mean_free_path_along_best_axis_1e-16_ohm_m2": 14.2, "resistivity_times_mean_free_path_along_worst_axis_1e-16_ohm_m2": 18.3}, "ground_state": {"method": "r²SCAN", "program": "dft", "energy_above_hull_meV_per_atom": 41, "magnetic_order": "none"}, "notes_on_the_results": {"notes": ["The plasma frequency is 3.77 eV along c, 3.43 along b and 3.38 along a, with a root mean square of 3.53. On their own k-mesh, these sums have 0.73 states per eV and atom at the Fermi level.", "The resistivity times λ is 14.2 × 10⁻¹⁶ Ω m² along c, 18.3 along a and 18.3 along b, with a harmonic mean of 16.7."]}, "run_times": {"this_property": ["r²SCAN single point with band energies, 11 runs (16 atoms, 128 k-points): from 25 s (bands at 45 k-points) to 2.0 min (bands at 320 k-points) on 16 vCPUs, summing to 16 min.", "BoltzTraP2, band interpolation and Boltzmann transport, 5 runs (16 atoms, 9 bands): from 4 s (45 irreducible k-points) to 24 s (1,790 irreducible k-points) on 4 vCPUs (AMD EPYC), summing to 45 s.", "Together these used 4.3 vCPU-hours."]}}